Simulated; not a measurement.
{"formula": "C24H20BRb", "space_group": "I-42m", "property": "Bader charges", "method": {"name": "r²SCAN+rVV10, with Bader's analysis of the density", "program": "our DFT code", "known_error": "In our tests on over 100 crystals, our DFT code's and VASP's mean charges of an element differed by 0.01 e in the median, and by about 0.3 e at most, in perchlorates, where our DFT code's match a calculation with all the electrons."}, "notes": ["Sites are numbered by element in the order of the structure's list, and are given only where an element's atoms differ by 0.05 e or more.", "A Bader charge is not an oxidation state: in a salt it's usually smaller, and in an alloy it also counts how the atoms share the space.", "Our own script averages the atoms' charges, and gives any maximum of the density on a bond between two like atoms of a non-metal or metalloid to those atoms.", "The remaining notes are on the crystal's structure and ground state.", "The gap in r²SCAN+rVV10 is typically 20 to 30% too narrow, by our tests."], "structure": {"cell": {"a": 11.008, "c": 7.984}, "sites": [["Rb", "2a", 0, 0, 0], ["B", "2b", 0, 0, 0.5], ["C", "8i", 0.0824, 0.0824, 0.3729], ["C", "8i", 0.2096, 0.2096, 0.1164], ["C", "16j", 0.0395, 0.1926, 0.3065], ["C", "16j", 0.1014, 0.2554, 0.1812], ["H", "8i", 0.2571, 0.2571, 0.0168], ["H", "16j", 0.0459, 0.2292, 0.6482], ["H", "16j", 0.0644, 0.3398, 0.1328]], "relaxed_in": "r²SCAN+rVV10", "starting_structure": "a measured one from the Crystallography Open Database"}, "values": {"mean_charges_e": {"Rb": 0.84, "B": 1.99, "C": -0.15, "H": 0.04}, "charges_of_unlike_sites_e": {"C1": -0.48, "C2": -0.08, "C3": -0.09, "C4": -0.08}, "mean_basin_volumes_Å3": {"Rb": 25.4, "B": 2.3, "C": 11.6, "H": 7.0}}, "ground_state": {"method": "r²SCAN+rVV10", "program": "our DFT code", "energy_above_hull_meV_per_atom": 133, "magnetic_order": "none"}, "notes_on_the_results": {"notes": ["The basins leave out 8% of the cell, where the density is under 0.001 electrons per bohr³."]}, "run_times": {"this_property": ["Our DFT code, r²SCAN+rVV10 single point with Bader charges (46 atoms, 96 k-points): 22 s on 16 vCPUs (AMD EPYC)."]}}